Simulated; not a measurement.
{"formula": "CaIr2Ga5", "space_group": "Immm", "property": "relaxed structure and formation energy", "method": {"name": "r²SCAN", "program": "our DFT code", "known_error": "On alloys and other crystals with few anions or none in our tests, it missed measured formation enthalpies by 0.05 eV per atom and volumes by 1.5% on average. Its competing phases and elements may have used any of our builds. Put on one zero, their energies agreed within 0.13 meV per atom in nine of ten, but about one magnetic run in fifty ended in another state."}, "notes": ["A learned potential took the relaxation's first steps, and DFT finished it. No distortion of lower symmetry was looked for, except any that an order of spins or orbitals brings, so the crystal may be unstable against one.", "The values with spin–orbit coupling rest on a further run, with no atom moved. All the others leave it out. In our tests on six compounds, our DFT code and VASP differed by 0.01 eV per atom on average in the coupling's effect on the formation energy.", "The hull is built from a list of measured and predicted phases of these elements, in the same method. Most of those were relaxed by a learned potential and then loosely by DFT, which in a few left the potential's cell as it was.", "In our tests the cohesive energies of 22 transition metals missed by 0.4 eV per atom on average, and a compound carries its elements' errors in proportion.", "The states at the Fermi level are averaged over about 0.1 eV.", "A label such as Ga1 counts that element's sites, in the structure's order.", "The formation energy is relative to fcc Ca, fcc Ir and α-Ga.", "Our list of phases has no other structure of this formula, so none was compared."], "values": {"formation_energy_eV_per_atom": -0.533, "energy_above_hull_meV_per_atom": 80, "cohesive_energy_eV_per_atom": 4.35, "band_gap_eV": 0.0, "states_at_fermi_level_per_eV_per_atom": 0.35, "unenhanced_sommerfeld_coefficient_mJ_per_K2_per_mol_of_atoms": 0.83, "density_g_per_cm3": 8.96, "volume_Å3_per_atom": 17.92, "magnetic_order": "none", "formation_energy_with_spin_orbit_eV_per_atom": -0.522, "band_gap_with_spin_orbit_eV": 0.0, "states_at_fermi_level_with_spin_orbit_per_eV_per_atom": 0.36, "dimensions_of_bonding": 3, "is_polar": false, "nearest_neighbours_Å": {"Ir–Ga": 2.4, "Ca–Ga": 3.27}, "neighbours": {"Ca": "10 Ga (8 at 3.27 and 2 at 3.66 Å), 4 Ir at 3.31 Å and 2 Ca at 3.85 Å", "Ir": "7 Ga (1 at 2.40, 2 at 2.48 and 4 at 2.59 Å) and 2 Ca at 3.31 Å", "Ga1": "2 Ir at 2.40 Å (180° apart), 8 Ga at 2.85 Å and 2 Ca at 3.66 Å", "Ga2": "3 Ir (1 at 2.48 and 2 at 2.59 Å), 6 Ga at 2.85 to 3.00 Å and 2 Ca at 3.27 Å"}, "shortest_distances_of_other_pairs_Å": {"Ir–Ir": 3.85}, "lowest_mixture_of_other_formulas": [{"formula": "Ca2Ir3Ga9", "space_group": "Cmcm", "share_of_atoms": 0.812, "formation_energy_eV_per_atom": -0.627, "structure_is_by_analogy": true}, {"formula": "Ir3Ga5", "space_group": "P-4n2", "share_of_atoms": 0.107, "formation_energy_eV_per_atom": -0.517, "structure_is_from": "the Materials Project"}, {"formula": "CaIr4Ga4", "space_group": "P4/mmm", "share_of_atoms": 0.08, "formation_energy_eV_per_atom": -0.592, "structure_is_from": "our own calculations"}], "energy_above_that_mixture_meV_per_atom": 80}, "structure": {"cell": {"a": 3.851, "b": 7.311, "c": 10.182}, "sites": [["Ca", "2a", 0, 0, 0], ["Ir", "4j", 0.5, 0, 0.2641], ["Ga", "2d", 0.5, 0, 0.5], ["Ga", "8l", 0, 0.202, 0.3529]], "relaxed_in": "r²SCAN", "before_relaxation": {"source": "a calculated one from the Alexandria database", "space_group": "Immm", "cell": {"a": 3.858, "b": 7.427, "c": 10.27}, "sites": [["Ca", "2a", 0, 0, 0], ["Ir", "4j", 0.5, 0, 0.2634], ["Ga", "2d", 0.5, 0, 0.5], ["Ga", "8l", 0, 0.2034, 0.3545]]}}, "notes_on_the_results": {"notes": ["No lower state came from starting with parallel or opposed spins."]}, "run_times": {"relaxation_and_ground_state": ["The learned potential PET-MAD, first guess at the structure, which DFT may not use (8 atoms): 16 s on 4 vCPUs (AMD EPYC).", "Our DFT code, r²SCAN single point, 6 runs (8 atoms): from 9 s (288 k-points, light settings) to 22 s (288 k-points, spin-polarised, light settings) on 4 vCPUs (AMD EPYC), summing to 93 s.", "Our DFT code, r²SCAN single point, 4 runs (16 atoms, 144 k-points, spin-polarised, light settings): 9 to 14 s each on 16 vCPUs, summing to 46 s.", "Our DFT code, r²SCAN relaxation (8 atoms, 288 k-points, 7 steps): 6 s on 16 vCPUs (AMD EPYC).", "Our DFT code, r²SCAN single point with band energies (8 atoms, 320 k-points, bands at 286 k-points): 11 s on 16 vCPUs (AMD EPYC).", "Our DFT code, r²SCAN single point with density of states (8 atoms, 135 k-points, 1,080-point k-mesh for the density of states): 22 s on 4 vCPUs (AMD EPYC).", "Our DFT code, r²SCAN+SOC single point with density of states (8 atoms, 135 k-points, 1,080-point k-mesh for the density of states): 18 s on 16 vCPUs (AMD EPYC).", "Together these used 30 vCPU-minutes."]}}